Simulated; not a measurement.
{"material": "monolayer SnO on W(100)", "family": "contacts to monolayer semiconductors", "design": {"channel": "SnO", "contact": "W", "face": "(100)"}, "system": "monolayer SnO on W(100)", "channel": "SnO", "contact": "W", "contact_structure": "bcc", "contact_face": "(100)", "method": "One unstrained sheet on a slab of the contact, relaxed in r²SCAN+rVV10 by our DFT code, with 0.1 eV of Gaussian smearing, from a structure that the learned potential PET-MAD had chosen and relaxed. The free sheet's HSE06 band edges, with spin–orbit shifts from r²SCAN in VASP, are placed by the electrostatic potential at the sheet's innermost atoms. The values are the cells' weighted mean.", "check_against_measurements": {"summary": "Against published spectra of 18 monolayers on clean conductors (such as those of Bruix et al.), hole barriers were 0.20 eV off (root mean square, and 0.64 at worst), and the change from one channel to another 0.13 eV off, while three monolayer transistors' electron barriers (Xing et al. and Liu et al.) were 0.16 to 0.63 eV under the calculated ones. The change from one contact to another is much less sure: in those spectra it was 0.23 eV off, no better than predicting no change (0.20), and in devices, mostly of thicker flakes that were calculated as one sheet, it was 0.34 eV off against 0.42, a gain that rests on one laboratory's series, with only 5 of 14 large calculated changes measured at half their size or more. One more measured contact gave no result, as its relaxation didn't settle. A later comparison, with one spectrum each of MoSSe, WSSe, PtTe₂, phosphorene, arsenene and PbI₂ (such as that of Sakano et al.), was worse: their hole barriers were 0.38 eV off (0.73 for phosphorene), and a change of channel 0.41 eV, against 0.73 for predicting none. Beyond those, only the dichalcogenides of Mo and W, PtSe₂, InSe and GaSe were compared. The other properties, the metallic compounds and most of the other contacts weren't.", "properties": {"electron barrier": {"bar": "missed, with an error of 0.23 eV in a change of contact in spectra, against 0.20 for predicting no change, though it met the bar in devices and, over all the spectra, for a change of channel", "least_change_taken_as_resolved": "0.45 eV"}, "hole barrier": {"bar": "missed, with an error of 0.23 eV in a change of contact in spectra, against 0.20 for predicting no change, though it met the bar in devices and, over all the spectra, for a change of channel", "least_change_taken_as_resolved": "0.45 eV"}}, "failed": {"a barrier's change between two contacts, against spectra": "an error in a change of 0.23 eV, against a bar of 0.40 and 0.20 for predicting no change, though it beat that against devices"}}, "limits": "This is an ideal, clean and static contact to an undoped sheet, unlike a metal that is evaporated straight onto one. The free sheet's edges are moved rigidly, which leaves out the contact's screening of the gap and the mixing of their states. Barriers read from transistors can be far lower. Only pure Fe, Co and Ni have spin, and no charge density wave is looked for, though a contact's free top layer can relax into one. The sheet can shift one thin slab's work function by up to about 0.3 eV.", "caution": "Some of these results are doubtful; see the notes after them.", "definitions": "The electron barrier is the sheet's conduction edge less the Fermi level, and the hole barrier the Fermi level less its valence edge. The spacing is between the two facing planes of atoms. The work of separation parts the two without letting either relax.", "free_sheet": {"structure": "litharge type", "lattice_A": [3.755, 3.755], "ionisation_energy_eV": 6.131, "electron_affinity_eV": 2.143}, "values": {"electron_barrier_eV": 1.989, "hole_barrier_eV": 2.0, "work_function_of_slab_underside_eV": 4.216, "vacuum_level_change_on_adding_sheet_eV": -0.096, "rigid_work_of_separation_J_per_m2": 2.52, "spacing_between_outer_planes_A": 2.516}, "cells": [{"contact_thickness": "6 planes", "contact_strains": [-0.0117, -0.0117], "area_A2": 126.89, "weight": 0.5, "values": {"electron_barrier_eV": 1.931, "hole_barrier_eV": 2.058, "work_function_of_slab_underside_eV": 4.235, "vacuum_level_change_on_adding_sheet_eV": -0.21, "rigid_work_of_separation_J_per_m2": 2.634, "spacing_between_outer_planes_A": 2.487}, "largest_force_eV_per_A": 0.019, "structure_from_learned_potential": {"cell_A": [[11.265, 0.0, 0.0], [0.0, 11.265, 0.0], [0.0, 0.0, 26.837]], "symbols": ["Sn", "Sn", "O", "O", "Sn", "Sn", "O", "O", "Sn", "Sn", "O", "O", "Sn", "Sn", "O", "O", "Sn", "Sn", "O", "O", "Sn", "Sn", "O", "O", "Sn", "Sn", "O", "O", "Sn", "Sn", "O", "O", "Sn", "Sn", "O", "O", "W", "W", "W", "W", "W", "W", "W", "W", "W", "W", "W", "W", "W", "W", "W", "W", "W", "W", "W", "W", "W", "W", "W", "W", "W", "W", "W", "W", "W", "W", "W", "W", "W", "W", "W", "W", "W", "W", "W", "W", "W", "W", "W", "W", "W", "W", "W", "W", "W", "W", "W", "W", "W", "W", "W", "W", "W", "W", "W", "W", "W", "W", "W", "W", "W", "W", "W", "W", "W", "W", "W", "W", "W", "W", "W", "W", "W", "W"], "positions_A": [[6.944, 4.451, 19.623], [8.861, 6.254, 17.308], [7.039, 6.198, 18.391], [8.965, 4.398, 18.5], [7.097, 8.114, 19.837], [8.538, 10.106, 17.362], [7.242, 10.05, 18.989], [8.825, 8.134, 18.278], [6.994, 11.993, 19.786], [8.863, 13.865, 17.345], [6.981, 14.017, 18.332], [8.766, 12.058, 18.436], [10.794, 4.436, 19.648], [12.567, 6.411, 17.359], [10.714, 6.333, 18.484], [12.609, 4.476, 18.372], [10.623, 8.314, 19.532], [12.635, 10.089, 17.268], [10.574, 10.159, 18.194], [12.472, 8.329, 18.409], [10.692, 11.88, 19.556], [12.654, 13.787, 17.375], [10.802, 13.779, 18.451], [12.643, 11.866, 18.42], [14.447, 4.502, 19.62], [16.362, 6.492, 17.464], [14.357, 6.459, 18.469], [16.241, 4.533, 18.414], [14.494, 8.298, 19.721], [15.994, 9.956, 16.496], [14.571, 10.021, 18.386], [16.44, 7.886, 19.005], [14.6, 11.84, 19.63], [16.355, 13.784, 17.383], [14.465, 13.823, 18.493], [16.462, 12.165, 18.667], [0.906, 6.9, 14.713], [2.549, 9.538, 14.754], [0.026, -0.045, 14.734], [1.721, 2.601, 14.699], [3.643, 5.308, 14.78], [5.164, 7.658, 14.883], [7.016, 10.388, 14.845], [4.348, 0.92, 14.796], [5.912, 3.412, 14.767], [7.844, 6.08, 14.735], [9.486, 8.735, 14.747], [8.676, 1.782, 14.725], [10.405, 4.362, 14.743], [0.412, 9.093, 13.281], [2.172, 0.433, 13.3], [10.834, 2.17, 13.298], [1.3, 4.771, 13.295], [3.033, 7.376, 13.287], [4.773, 9.967, 13.306], [6.5, 1.288, 13.323], [3.887, 3.045, 13.262], [5.65, 5.622, 13.257], [7.353, 8.235, 13.328], [9.106, 10.84, 13.287], [8.226, 3.898, 13.306], [9.962, 6.5, 13.298], [0.0, 0.0, 11.631], [1.733, 2.6, 11.631], [10.398, 4.332, 11.631], [0.866, 6.932, 11.631], [2.6, 9.532, 11.631], [4.332, 0.866, 11.631], [6.066, 3.466, 11.631], [3.466, 5.199, 11.631], [5.199, 7.799, 11.631], [6.932, 10.398, 11.631], [8.665, 1.733, 11.631], [7.799, 6.066, 11.631], [9.532, 8.665, 11.631], [10.831, 2.166, 10.098], [1.3, 4.766, 10.098], [9.965, 6.499, 10.098], [0.433, 9.098, 10.098], [2.166, 0.433, 10.098], [3.899, 3.033, 10.098], [5.632, 5.632, 10.098], [3.033, 7.365, 10.098], [4.766, 9.965, 10.098], [6.499, 1.3, 10.098], [8.232, 3.899, 10.098], [7.365, 8.232, 10.098], [9.098, 10.831, 10.098], [10.398, 4.332, 8.416], [0.866, 6.932, 8.416], [9.532, 8.665, 8.416], [0.0, 0.0, 8.416], [1.733, 2.6, 8.416], [3.466, 5.199, 8.416], [5.199, 7.799, 8.416], [2.6, 9.532, 8.416], [4.332, 0.866, 8.416], [6.066, 3.466, 8.416], [7.799, 6.066, 8.416], [6.932, 10.398, 8.416], [8.665, 1.733, 8.416], [9.965, 6.499, 7.0], [0.433, 9.098, 7.0], [9.098, 10.831, 7.0], [10.831, 2.166, 7.0], [1.3, 4.766, 7.0], [3.033, 7.365, 7.0], [4.766, 9.965, 7.0], [2.166, 0.433, 7.0], [3.899, 3.033, 7.0], [5.632, 5.632, 7.0], [7.365, 8.232, 7.0], [6.499, 1.3, 7.0], [8.232, 3.899, 7.0]]}, "structure_after_dft": {"cell_A": [[11.265, 0.0, 0.0], [0.0, 11.265, 0.0], [0.0, 0.0, 26.837]], "symbols": ["Sn", "Sn", "O", "O", "Sn", "Sn", "O", "O", "Sn", "Sn", "O", "O", "Sn", "Sn", "O", "O", "Sn", "Sn", "O", "O", "Sn", "Sn", "O", "O", "Sn", "Sn", "O", "O", "Sn", "Sn", "O", "O", "Sn", "Sn", "O", "O", "W", "W", "W", "W", "W", "W", "W", "W", "W", "W", "W", "W", "W", "W", "W", "W", "W", "W", "W", "W", "W", "W", "W", "W", "W", "W", "W", "W", "W", "W", "W", "W", "W", "W", "W", "W", "W", "W", "W", "W", "W", "W", "W", "W", "W", "W", "W", "W", "W", "W", "W", "W", "W", "W", "W", "W", "W", "W", "W", "W", "W", "W", "W", "W", "W", "W", "W", "W", "W", "W", "W", "W", "W", "W", "W", "W", "W", "W"], "positions_A": [[7.101, 4.672, 19.699], [8.842, 6.249, 17.159], [7.458, 6.77, 18.628], [8.853, 4.453, 18.394], [6.968, 8.248, 20.096], [8.147, 10.458, 17.143], [7.313, 9.938, 18.927], [9.509, 8.687, 16.923], [6.964, 11.962, 19.828], [8.823, 13.84, 17.422], [7.012, 13.963, 18.687], [8.804, 12.011, 18.529], [10.725, 4.578, 19.596], [12.63, 6.453, 17.343], [10.582, 6.393, 18.259], [12.598, 4.631, 18.523], [10.475, 8.548, 19.051], [12.95, 10.176, 17.47], [11.067, 10.464, 18.268], [12.494, 8.202, 18.521], [10.889, 12.064, 19.595], [12.807, 14.023, 17.404], [10.786, 13.906, 18.453], [12.964, 12.254, 18.524], [14.725, 4.732, 19.596], [16.528, 6.778, 17.461], [14.49, 6.455, 18.316], [16.677, 4.888, 18.426], [14.392, 8.161, 19.926], [16.051, 9.981, 16.243], [14.306, 10.067, 19.039], [16.388, 7.927, 19.198], [14.681, 12.007, 19.81], [16.547, 13.867, 17.429], [14.735, 14.274, 18.394], [16.436, 12.129, 18.604], [1.121, 7.018, 14.692], [2.32, 9.537, 14.832], [0.28, 0.152, 14.714], [1.58, 2.633, 14.742], [3.272, 5.255, 14.694], [5.201, 7.597, 14.776], [7.077, 10.437, 14.683], [4.292, 1.025, 14.686], [6.093, 3.155, 14.766], [7.91, 6.17, 14.653], [9.362, 8.581, 14.916], [8.586, 1.957, 14.774], [10.365, 4.032, 14.732], [0.372, 9.115, 13.22], [2.2, 0.441, 13.172], [10.808, 2.148, 13.142], [1.271, 4.782, 13.186], [3.076, 7.374, 13.177], [4.757, 9.958, 13.228], [6.484, 1.271, 13.16], [3.884, 3.073, 13.204], [5.638, 5.586, 13.235], [7.342, 8.235, 13.212], [9.136, 10.838, 13.228], [8.221, 3.918, 13.177], [9.984, 6.508, 13.224], [0.0, 0.0, 11.58], [1.733, 2.6, 11.58], [10.398, 4.332, 11.58], [0.866, 6.932, 11.58], [2.6, 9.532, 11.58], [4.332, 0.866, 11.58], [6.066, 3.466, 11.58], [3.466, 5.199, 11.58], [5.199, 7.799, 11.58], [6.932, 10.398, 11.58], [8.665, 1.733, 11.58], [7.799, 6.066, 11.58], [9.532, 8.665, 11.58], [10.831, 2.166, 10.018], [1.3, 4.766, 10.018], [9.965, 6.499, 10.018], [0.433, 9.098, 10.018], [2.166, 0.433, 10.018], [3.899, 3.033, 10.018], [5.632, 5.632, 10.018], [3.033, 7.365, 10.018], [4.766, 9.965, 10.018], [6.499, 1.3, 10.018], [8.232, 3.899, 10.018], [7.365, 8.232, 10.018], [9.098, 10.831, 10.018], [10.398, 4.332, 8.384], [0.866, 6.932, 8.384], [9.532, 8.665, 8.384], [0.0, 0.0, 8.384], [1.733, 2.6, 8.384], [3.466, 5.199, 8.384], [5.199, 7.799, 8.384], [2.6, 9.532, 8.384], [4.332, 0.866, 8.384], [6.066, 3.466, 8.384], [7.799, 6.066, 8.384], [6.932, 10.398, 8.384], [8.665, 1.733, 8.384], [9.965, 6.499, 6.957], [0.433, 9.098, 6.957], [9.098, 10.831, 6.957], [10.831, 2.166, 6.957], [1.3, 4.766, 6.957], [3.033, 7.365, 6.957], [4.766, 9.965, 6.957], [2.166, 0.433, 6.957], [3.899, 3.033, 6.957], [5.632, 5.632, 6.957], [7.365, 8.232, 6.957], [6.499, 1.3, 6.957], [8.232, 3.899, 6.957]]}}, {"contact_thickness": "7 planes", "contact_strains": [-0.0117, -0.0117], "area_A2": 126.89, "weight": 0.5, "values": {"electron_barrier_eV": 2.047, "hole_barrier_eV": 1.942, "work_function_of_slab_underside_eV": 4.197, "vacuum_level_change_on_adding_sheet_eV": 0.018, "rigid_work_of_separation_J_per_m2": 2.406, "spacing_between_outer_planes_A": 2.544}, "largest_force_eV_per_A": 0.04, "structure_from_learned_potential": {"cell_A": [[11.265, 0.0, 0.0], [0.0, 11.265, 0.0], [0.0, 0.0, 28.434]], "symbols": ["Sn", "Sn", "O", "O", "Sn", "Sn", "O", "O", "Sn", "Sn", "O", "O", "Sn", "Sn", "O", "O", "Sn", "Sn", "O", "O", "Sn", "Sn", "O", "O", "Sn", "Sn", "O", "O", "Sn", "Sn", "O", "O", "Sn", "Sn", "O", "O", "W", "W", "W", "W", "W", "W", "W", "W", "W", "W", "W", "W", "W", "W", "W", "W", "W", "W", "W", "W", "W", "W", "W", "W", "W", "W", "W", "W", "W", "W", "W", "W", "W", "W", "W", "W", "W", "W", "W", "W", "W", "W", "W", "W", "W", "W", "W", "W", "W", "W", "W", "W", "W", "W", "W", "W", "W", "W", "W", "W", "W", "W", "W", "W", "W", "W", "W", "W", "W", "W", "W", "W", "W", "W", "W", "W", "W", "W", "W", "W", "W", "W", "W", "W", "W", "W", "W", "W", "W", "W", "W"], "positions_A": [[11.321, 11.098, 21.27], [13.177, 13.001, 18.97], [11.284, 12.952, 20.076], [13.168, 11.136, 20.062], [11.3, 14.868, 21.254], [13.334, 16.729, 19.073], [11.332, 16.75, 20.041], [13.134, 14.826, 20.074], [11.345, 18.604, 21.25], [13.223, 20.502, 18.981], [11.35, 20.502, 20.065], [13.215, 18.667, 20.054], [15.08, 11.132, 21.25], [16.943, 13.112, 19.062], [15.008, 12.974, 20.043], [16.951, 11.128, 20.046], [15.058, 14.832, 21.434], [16.885, 16.89, 18.023], [14.861, 16.718, 20.488], [16.949, 14.618, 20.485], [15.094, 18.618, 21.404], [16.951, 20.393, 19.044], [15.064, 20.558, 20.062], [16.95, 18.776, 20.369], [18.817, 11.096, 21.245], [20.702, 12.963, 18.971], [18.866, 12.934, 20.045], [20.728, 11.07, 20.071], [18.846, 14.834, 21.406], [20.597, 16.731, 19.06], [19.047, 16.714, 20.432], [20.735, 14.81, 20.032], [18.818, 18.598, 21.384], [20.714, 20.47, 18.986], [18.856, 20.506, 20.04], [20.744, 18.638, 20.072], [0.979, 6.715, 16.41], [2.553, 9.483, 16.323], [0.009, 0.016, 16.339], [1.794, 2.541, 16.341], [3.3, 5.226, 16.46], [5.231, 7.913, 16.421], [6.72, 10.323, 16.4], [4.568, 1.011, 16.44], [6.039, 3.306, 16.454], [7.916, 6.028, 16.434], [9.504, 8.705, 16.314], [8.711, 1.768, 16.328], [10.283, 4.571, 16.421], [0.435, 9.097, 14.895], [2.175, 0.434, 14.901], [10.833, 2.177, 14.905], [1.281, 4.742, 14.837], [3.042, 7.367, 14.882], [4.744, 9.981, 14.844], [6.524, 1.286, 14.83], [3.897, 3.048, 14.883], [5.63, 5.634, 14.897], [7.365, 8.227, 14.889], [9.093, 10.833, 14.901], [8.223, 3.9, 14.887], [9.977, 6.526, 14.833], [0.0, 0.0, 13.256], [1.733, 2.6, 13.256], [10.398, 4.332, 13.256], [0.866, 6.932, 13.256], [2.6, 9.532, 13.256], [4.332, 0.866, 13.256], [6.066, 3.466, 13.256], [3.466, 5.199, 13.256], [5.199, 7.799, 13.256], [6.932, 10.398, 13.256], [8.665, 1.733, 13.256], [7.799, 6.066, 13.256], [9.532, 8.665, 13.256], [10.831, 2.166, 11.663], [1.3, 4.766, 11.663], [9.965, 6.499, 11.663], [0.433, 9.098, 11.663], [2.166, 0.433, 11.663], [3.899, 3.033, 11.663], [5.632, 5.632, 11.663], [3.033, 7.365, 11.663], [4.766, 9.965, 11.663], [6.499, 1.3, 11.663], [8.232, 3.899, 11.663], [7.365, 8.232, 11.663], [9.098, 10.831, 11.663], [10.398, 4.332, 10.086], [0.866, 6.932, 10.086], [9.532, 8.665, 10.086], [0.0, 0.0, 10.086], [1.733, 2.6, 10.086], [3.466, 5.199, 10.086], [5.199, 7.799, 10.086], [2.6, 9.532, 10.086], [4.332, 0.866, 10.086], [6.066, 3.466, 10.086], [7.799, 6.066, 10.086], [6.932, 10.398, 10.086], [8.665, 1.733, 10.086], [9.965, 6.499, 8.43], [0.433, 9.098, 8.43], [9.098, 10.831, 8.43], [10.831, 2.166, 8.43], [1.3, 4.766, 8.43], [3.033, 7.365, 8.43], [4.766, 9.965, 8.43], [2.166, 0.433, 8.43], [3.899, 3.033, 8.43], [5.632, 5.632, 8.43], [7.365, 8.232, 8.43], [6.499, 1.3, 8.43], [8.232, 3.899, 8.43], [9.532, 8.665, 7.0], [0.0, 0.0, 7.0], [8.665, 1.733, 7.0], [10.398, 4.332, 7.0], [0.866, 6.932, 7.0], [2.6, 9.532, 7.0], [4.332, 0.866, 7.0], [1.733, 2.6, 7.0], [3.466, 5.199, 7.0], [5.199, 7.799, 7.0], [6.932, 10.398, 7.0], [6.066, 3.466, 7.0], [7.799, 6.066, 7.0]]}, "structure_after_dft": {"cell_A": [[11.265, 0.0, 0.0], [0.0, 11.265, 0.0], [0.0, 0.0, 28.434]], "symbols": ["Sn", "Sn", "O", "O", "Sn", "Sn", "O", "O", "Sn", "Sn", "O", "O", "Sn", "Sn", "O", "O", "Sn", "Sn", "O", "O", "Sn", "Sn", "O", "O", "Sn", "Sn", "O", "O", "Sn", "Sn", "O", "O", "Sn", "Sn", "O", "O", "W", "W", "W", "W", "W", "W", "W", "W", "W", "W", "W", "W", "W", "W", "W", "W", "W", "W", "W", "W", "W", "W", "W", "W", "W", "W", "W", "W", "W", "W", "W", "W", "W", "W", "W", "W", "W", "W", "W", "W", "W", "W", "W", "W", "W", "W", "W", "W", "W", "W", "W", "W", "W", "W", "W", "W", "W", "W", "W", "W", "W", "W", "W", "W", "W", "W", "W", "W", "W", "W", "W", "W", "W", "W", "W", "W", "W", "W", "W", "W", "W", "W", "W", "W", "W", "W", "W", "W", "W", "W", "W"], "positions_A": [[11.232, 10.964, 21.319], [13.217, 12.781, 19.042], [11.221, 12.808, 20.056], [13.088, 10.978, 20.156], [11.287, 14.601, 21.314], [13.373, 16.439, 19.085], [11.361, 16.327, 20.033], [13.261, 14.522, 20.244], [11.339, 18.313, 21.245], [13.087, 20.309, 19.015], [11.283, 20.362, 20.196], [12.987, 18.402, 19.914], [15.02, 10.851, 21.337], [16.865, 12.798, 19.031], [15.065, 12.613, 20.127], [16.904, 10.711, 20.103], [15.123, 14.671, 21.441], [16.885, 16.875, 17.921], [14.771, 16.598, 20.612], [16.846, 14.546, 20.174], [14.931, 18.468, 21.552], [16.814, 20.071, 19.152], [14.849, 20.267, 20.18], [16.853, 18.708, 20.727], [18.743, 10.813, 21.281], [20.572, 12.794, 19.035], [18.685, 12.677, 20.115], [20.642, 10.909, 20.109], [18.64, 14.745, 21.317], [20.63, 16.46, 19.067], [18.945, 16.612, 20.286], [20.566, 14.586, 20.199], [18.828, 18.385, 21.438], [20.695, 20.244, 19.029], [18.89, 20.168, 20.099], [20.873, 18.351, 20.023], [1.1, 6.92, 16.369], [2.412, 9.384, 16.362], [0.039, 0.246, 16.373], [1.899, 2.35, 16.416], [3.203, 5.16, 16.458], [5.226, 8.029, 16.465], [6.901, 10.163, 16.359], [4.471, 1.107, 16.426], [6.035, 3.317, 16.362], [7.946, 6.06, 16.358], [9.407, 8.784, 16.328], [8.89, 1.749, 16.357], [10.108, 4.416, 16.397], [0.403, 9.102, 14.853], [2.188, 0.407, 14.84], [10.864, 2.191, 14.83], [1.266, 4.728, 14.854], [3.05, 7.35, 14.846], [4.738, 9.988, 14.846], [6.536, 1.282, 14.84], [3.916, 3.043, 14.831], [5.623, 5.634, 14.878], [7.35, 8.211, 14.822], [9.108, 10.852, 14.847], [8.212, 3.906, 14.823], [9.988, 6.523, 14.835], [0.0, 0.0, 13.24], [1.733, 2.6, 13.24], [10.398, 4.332, 13.24], [0.866, 6.932, 13.24], [2.6, 9.532, 13.24], [4.332, 0.866, 13.24], [6.066, 3.466, 13.24], [3.466, 5.199, 13.24], [5.199, 7.799, 13.24], [6.932, 10.398, 13.24], [8.665, 1.733, 13.24], [7.799, 6.066, 13.24], [9.532, 8.665, 13.24], [10.831, 2.166, 11.651], [1.3, 4.766, 11.651], [9.965, 6.499, 11.651], [0.433, 9.098, 11.651], [2.166, 0.433, 11.651], [3.899, 3.033, 11.651], [5.632, 5.632, 11.651], [3.033, 7.365, 11.651], [4.766, 9.965, 11.651], [6.499, 1.3, 11.651], [8.232, 3.899, 11.651], [7.365, 8.232, 11.651], [9.098, 10.831, 11.651], [10.398, 4.332, 10.075], [0.866, 6.932, 10.075], [9.532, 8.665, 10.075], [0.0, 0.0, 10.075], [1.733, 2.6, 10.075], [3.466, 5.199, 10.075], [5.199, 7.799, 10.075], [2.6, 9.532, 10.075], [4.332, 0.866, 10.075], [6.066, 3.466, 10.075], [7.799, 6.066, 10.075], [6.932, 10.398, 10.075], [8.665, 1.733, 10.075], [9.965, 6.499, 8.444], [0.433, 9.098, 8.444], [9.098, 10.831, 8.444], [10.831, 2.166, 8.444], [1.3, 4.766, 8.444], [3.033, 7.365, 8.444], [4.766, 9.965, 8.444], [2.166, 0.433, 8.444], [3.899, 3.033, 8.444], [5.632, 5.632, 8.444], [7.365, 8.232, 8.444], [6.499, 1.3, 8.444], [8.232, 3.899, 8.444], [9.532, 8.665, 7.018], [0.0, 0.0, 7.018], [8.665, 1.733, 7.018], [10.398, 4.332, 7.018], [0.866, 6.932, 7.018], [2.6, 9.532, 7.018], [4.332, 0.866, 7.018], [1.733, 2.6, 7.018], [3.466, 5.199, 7.018], [5.199, 7.799, 7.018], [6.932, 10.398, 7.018], [6.066, 3.466, 7.018], [7.799, 6.066, 7.018]]}}], "notes_on_the_results": {"notes": ["in the first cell, the atoms of the sheet's lowest plane lie from 1.50 to 2.73 Å over the contact's top plane, and the barriers are means over places that differ by up to 0.62 eV", "in the second cell, the atoms of the sheet's lowest plane lie from 1.53 to 2.76 Å over the contact's top plane, and the barriers are means over places that differ by up to 0.68 eV", "a bond in the sheet has changed by over 10%, so the barriers only say where the free sheet's edges would lie"]}, "run_times": ["starting structure from the learned potential PET-MAD, 2 runs (114 to 127 atoms): 77 to 105 s each on 16 vCPUs (AMD EPYC).", "r²SCAN+rVV10 relaxation in our DFT code, 3 runs (114 to 127 atoms): 1,180 to 2,815 s each on 60 vCPUs (AMD EPYC, Intel Xeon).", "r²SCAN+rVV10 single point in our DFT code, 2 runs (114 to 127 atoms): 244 to 266 s each on 60 vCPUs (Intel Xeon).", "r²SCAN+rVV10 single points on the whole and its two parts in our DFT code, 2 runs (114 to 127 atoms): 225 to 261 s each on 60 vCPUs (AMD EPYC)."]}